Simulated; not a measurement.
{"formula": "LaCl3", "space_group": "P6_3/m", "property": "effective masses", "method": {"name": "r²SCAN+rVV10 without spin–orbit coupling or phonons, as the bare bands' conductivity masses, averaged over each edge's carriers at 300 K", "program": "The DFT code and BoltzTraP2 26.3.1"}, "notes": ["A carrier's mass is the harmonic mean over directions.", "The distance to the next band is the least at one k-point, among the states within 0.1 eV of the edge.", "A density-of-states mass gives the effective density of states at 300 K, and can lie under the conductivity mass where a band isn't parabolic.", "The remaining notes are on the crystal's structure and ground state.", "The gap of a halide in r²SCAN+rVV10 is typically 25 to 35% too narrow, by our tests."], "caution": "Some of these results are doubtful; see the notes after them.", "values": {"electron_mass_mₑ": 38, "electron_masses_by_direction_mₑ": {"in the ab plane": 38, "along c": 37}, "electron_density_of_states_mass_mₑ": 28, "effective_density_of_conduction_states_at_300_K_per_cm3": 3.8e+21, "conduction_bottom_at": "A", "distance_to_the_next_conduction_band_eV": 0.0, "hole_mass_mₑ": 2.5, "hole_masses_by_direction_mₑ": {"in the ab plane": 3.4, "along c": 1.7}, "hole_density_of_states_mass_mₑ": 6.4, "effective_density_of_valence_states_at_300_K_per_cm3": 4.1e+20, "valence_top_at": "M", "distance_to_the_next_valence_band_eV": 0.0}, "structure": {"cell": {"a": 7.461, "c": 4.37}, "sites": [["La", "2c", "1/3", "2/3", 0.25], ["Cl", "6h", 0.3861, 0.0859, 0.25]], "relaxed_in": "r²SCAN+rVV10", "starting_structure": "a calculated one from the Materials Project"}, "ground_state": {"method": "r²SCAN+rVV10", "program": "dft", "energy_above_hull_meV_per_atom": 0, "magnetic_order": "none"}, "notes_on_the_results": {"notes": ["Two bands meet at the conduction bottom.", "HSE06 puts the conduction bottom at Γ, so the electrons' masses may differ from these.", "HSE06 puts the valence top at Γ, so the holes' masses may differ from these.", "With spin–orbit coupling the valence top is at Γ, so the holes' masses may differ from these.", "The remaining notes are on the crystal's structure and ground state.", "Learned potentials relaxed some other structures of this formula and put them higher, and DFT didn't calculate them, so one may still be lower."], "on_the_method": {"known_error": "We have no test on bands as narrow as its electrons', whose masses depend strongly on the functional, and whose real carriers often hop as small polarons, while in our tests the holes' masses of nine semiconductors were 13% off HSE06's."}}, "run_times": {"this_property": ["r²SCAN+rVV10 single point with band energies, 3 runs (8 atoms, 54 k-points): from 5 s (bands at 1 k-point) to 9 s (bands at 79 k-points) on 4 vCPUs (AMD EPYC), summing to 22 s.", "r²SCAN+rVV10 single point with band energies, 4 runs (8 atoms, 54 k-points): from 8 s (bands at 259 k-points) to 11 s (bands at 320 k-points) on 16 vCPUs (AMD EPYC), summing to 37 s.", "BoltzTraP2, band interpolation and Boltzmann transport (8 atoms, 16 bands, 602 irreducible k-points): 47 s on 4 vCPUs (AMD EPYC).", "Together these used 14 vCPU-minutes."]}}